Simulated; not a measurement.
{"formula": "CsNi(CN)2Cl", "space_group": "I4/mmm", "property": "Bader charges", "method": {"name": "r²SCAN, with Bader's analysis of the density", "program": "our DFT code", "known_error": "In our tests on over 100 crystals, our DFT code's and VASP's mean charges of an element differed by 0.01 e in the median, and by about 0.3 e at most, in perchlorates, where our DFT code's match a calculation with all the electrons."}, "notes": ["Sites are numbered by element in the order of the structure's list, and are given only where an element's atoms differ by 0.05 e or more.", "A Bader charge is not an oxidation state: in a salt it's usually smaller, and in an alloy it also counts how the atoms share the space.", "Our own script averages the atoms' charges, and gives any maximum of the density on a bond between two like atoms of a non-metal or metalloid to those atoms.", "The remaining notes are on the crystal's structure and ground state.", "r²SCAN can choose the wrong magnetic order, or give one to a crystal that really has none."], "caution": "The crystal's structure or ground state is in some doubt; see the notes after the results.", "structure": {"cell": {"a": 7.095, "c": 11.077}, "sites": [["Cs", "4d", 0, 0.5, 0.25], ["Ni", "2a", 0, 0, 0], ["Ni", "2b", 0, 0, 0.5], ["C", "8h", 0.1825, 0.1825, 0], ["N", "8h", 0.2983, 0.2983, 0], ["Cl", "4e", 0, 0, 0.2771]], "relaxed_in": "r²SCAN", "starting_structure": "a calculated one from the Open Quantum Materials Database"}, "values": {"mean_charges_e": {"Cs": 0.9, "Ni": 1.07, "C": 0.85, "N": -1.46, "Cl": -0.73}, "charges_of_unlike_sites_e": {"Ni1": 0.82, "Ni2": 1.31}, "mean_basin_volumes_Å3": {"Cs": 38.4, "Ni": 9.9, "C": 11.0, "N": 18.8, "Cl": 31.2}}, "ground_state": {"method": "r²SCAN", "program": "our DFT code", "energy_above_hull_meV_per_atom": 149, "magnetic_order": "antiferromagnetic"}, "notes_on_the_results": {"notes": ["The remaining notes are on the crystal's structure and ground state.", "Without a U, the gap in r²SCAN of a compound with moments on an open d shell can be several times too narrow."]}, "run_times": {"this_property": ["Our DFT code, r²SCAN single point with Bader charges (28 atoms, 64 k-points, spin-polarised): 36 s on 16 vCPUs (AMD EPYC)."]}}